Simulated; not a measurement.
{"formula": "KSrHgSb", "space_group": "F-43m", "property": "Mössbauer parameters", "of": {"nucleus": "121Sb"}, "method": {"name": "r²SCAN+rVV10", "program": "dft", "known_error": "In our tests its isomer shifts missed 16 measured ones by 0.5 mm/s on average, and its quadrupole couplings missed 83 measured ones of various elements, three of them Sb's, by 10% in the median."}, "notes": ["The parameters are for atoms at rest. Velocities are for the γ ray of 37.13 keV.", "The isomer shift is against InSb, from the density at the nucleus by a straight line that is fitted to the measured shifts of 16 sites. In our tests that line put InSb itself at +0.47 mm/s, and not at zero. How well it ranks similar crystals hasn't been tested.", "The values leave out spin–orbit coupling.", "The remaining notes are on the crystal's structure and ground state.", "The gap in r²SCAN+rVV10 is typically 20 to 30% too narrow, by our tests.", "With spin–orbit coupling a gap in r²SCAN+rVV10 is usually too narrow, so it needn't be nearer the real one than the gap without."], "values": {"sites": {"Sb": {"isomer_shift_mm_per_s": 0.74, "quadrupole_coupling_mm_per_s": 0}}}, "structure": {"cell": {"a": 8.031}, "sites": [["K", "4a", 0, 0, 0], ["Sr", "4b", 0.5, 0.5, 0.5], ["Hg", "4c", 0.25, 0.25, 0.25], ["Sb", "4d", 0.75, 0.75, 0.75]], "relaxed_in": "r²SCAN+rVV10", "starting_structure": "a calculated one from the Alexandria database"}, "ground_state": {"method": "r²SCAN+rVV10", "program": "dft", "energy_above_hull_meV_per_atom": 11, "magnetic_order": "none"}, "notes_on_the_results": {"notes": ["By Löwdin's projections, Sb's valence shell holds 1.61 s and 4.29 p electrons. These counts move charge from anions to cations, so they compare only between sites with like neighbours, and to about 0.03 electron. In a few test crystals an s electron was worth about −19 mm/s of shift, and a p electron +1."]}, "run_times": {"this_property": ["r²SCAN+rVV10 single point with electric field gradients (4 atoms, 7×7×7 k-mesh): 9 s on 4 vCPUs (Intel Xeon).", "r²SCAN+rVV10 single point (4 atoms, 7×7×7 k-mesh): 9 s on 4 vCPUs (Intel Xeon).", "Together these used 72 vCPU-seconds."]}}